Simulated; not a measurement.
{"formula": "Y3Rh3Ga8", "space_group": "Immm", "property": "relaxed structure and formation energy", "method": {"name": "r²SCAN", "program": "dft", "known_error": "On alloys and other crystals with few anions or none in our tests, it missed measured formation enthalpies by 0.05 eV per atom and volumes by 1.5% on average. Its competing phases and elements may have used one too. Put on one zero, their energies agreed within 0.13 meV per atom in nine of ten, but about one magnetic run in fifty ended in another state."}, "notes": ["A learned potential took the relaxation's first steps, and DFT finished it. No distortion of lower symmetry was looked for, except any that an order of spins or orbitals brings, so the crystal may be unstable against one.", "The hull is built from a list of measured and predicted phases of these elements, in the same method. Most of those were relaxed by a learned potential and then loosely by DFT, which in a few left the potential's cell as it was.", "In our tests the cohesive energies of 22 transition metals missed by 0.4 eV per atom on average, and a compound carries its elements' errors in proportion.", "The states at the Fermi level are averaged over about 0.1 eV.", "A label such as Y1 counts that element's sites, in the structure's order.", "The formation energy is relative to hcp Y (ferromagnetic in r²SCAN, unlike the real metal; the moments lower it by about 40 meV per atom), fcc Rh and α-Ga.", "Our list of phases has no other structure of this formula, so none was compared."], "values": {"formation_energy_eV_per_atom": -0.784, "energy_above_hull_meV_per_atom": 43, "cohesive_energy_eV_per_atom": 4.45, "band_gap_eV": 0.0, "states_at_fermi_level_per_eV_per_atom": 0.51, "unenhanced_sommerfeld_coefficient_mJ_per_K2_per_mol_of_atoms": 1.2, "density_g_per_cm3": 7.54, "volume_Å3_per_atom": 17.82, "magnetic_order": "none", "dimensions_of_bonding": 3, "is_polar": false, "nearest_neighbours_Å": {"Rh–Ga": 2.53, "Y–Rh": 2.97, "Y–Ga": 3.03}, "neighbours": {"Y1": "12 Ga (4 at 3.14 and 8 at 3.22 Å) and 4 Rh at 3.40 Å", "Y2": "4 Rh (2 at 2.97 and 2 at 3.03 Å) and 8 Ga (4 at 3.03 and 4 at 3.12 Å)", "Rh1": "4 Ga at 2.59 Å, 4 Y at 2.97 Å and 4 Rh at 3.01 Å [distorted cuboctahedron]", "Rh2": "6 Ga (2 at 2.53 and 4 at 2.57 Å), 2 Rh at 3.01 Å and 4 Y (2 at 3.03 and 2 at 3.40 Å)", "Ga1": "3 Rh (2 at 2.57 and 1 at 2.59 Å), 4 Ga (2 at 2.62, 1 at 2.69 and 1 at 3.00 Å) and 3 Y (2 at 3.03 and 1 at 3.14 Å)", "Ga2": "1 Rh at 2.53 Å, 4 Ga (1 at 2.55, 2 at 2.62 and 1 at 2.69 Å) and 4 Y (2 at 3.12 and 2 at 3.22 Å)"}, "lowest_mixture_of_other_formulas": [{"formula": "Y2Rh3Ga5", "space_group": "Ibam", "share_of_atoms": 0.536, "formation_energy_eV_per_atom": -0.876, "structure_is_from": "OQMD"}, {"formula": "Y2Rh3Ga9", "space_group": "Cmcm", "share_of_atoms": 0.25, "formation_energy_eV_per_atom": -0.766, "structure_is_from": "the Materials Project"}, {"formula": "YGa2", "space_group": "P6/mmm", "share_of_atoms": 0.214, "formation_energy_eV_per_atom": -0.773, "structure_is_from": "the Materials Project"}], "energy_above_that_mixture_meV_per_atom": 43}, "structure": {"cell": {"a": 4.171, "b": 9.724, "c": 12.303}, "sites": [["Y", "2a", 0, 0, 0], ["Y", "4i", 0, 0, 0.3285], ["Rh", "2d", 0.5, 0, 0.5], ["Rh", "4h", 0, 0.2236, 0.5], ["Ga", "8l", 0, 0.2832, 0.122], ["Ga", "8l", 0, 0.3688, 0.3297]], "relaxed_in": "r²SCAN", "before_relaxation": {"source": "a calculated one from the Materials Project", "space_group": "Immm", "cell": {"a": 4.223, "b": 9.856, "c": 12.352}, "sites": [["Y", "2a", 0, 0, 0], ["Y", "4i", 0, 0, 0.3266], ["Rh", "2d", 0.5, 0, 0.5], ["Rh", "4h", 0, 0.2195, 0.5], ["Ga", "8l", 0, 0.2842, 0.1231], ["Ga", "8l", 0, 0.3699, 0.3326]]}}, "notes_on_the_results": {"notes": ["The relaxed crystal is itself among the listed phases, one from the Materials Project, and the Materials Project or the COD lists a sample in its space group.", "No lower state came from starting with parallel or opposed spins."]}, "run_times": {"relaxation_and_ground_state": ["r²SCAN single point, 9 runs (14 atoms): from 13 s (40 k-points, spin-polarised) to 31 s (135 k-points, light settings) on 4 vCPUs, summing to 3.0 min.", "r²SCAN single point, 3 runs (28 atoms, spin-polarised, light settings): from 17 s (72 k-points) to 24 s (80 k-points) on 16 vCPUs, summing to 61 s.", "r²SCAN single point (28 atoms, 72 k-points, spin-polarised, light settings): 4 s on one H100 GPU.", "r²SCAN relaxation (14 atoms, 160 k-points, 5 steps): 32 s on 4 vCPUs (Intel Xeon 6975P-C).", "r²SCAN single point with band energies (14 atoms, 192 k-points, bands at 166 k-points): 79 s on 4 vCPUs (Intel Xeon Platinum 8375C).", "Together these used 36 vCPU-minutes and 4 s of an H100."]}}